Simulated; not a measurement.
{"formula": "CsBiS2", "space_group": "R-3m", "property": "band gap", "method": {"name": "HSE06, without phonons or spin–orbit coupling, but for the values that name the coupling", "program": "dft", "known_error": "In our tests on 56 compounds of Tl, Pb or Bi, HSE06 without spin–orbit coupling missed the measured gap by 0.5 eV on average, and was usually too wide."}, "notes": ["HSE06's band edges were sought on its k-mesh, at points where the ground state's bands lie at or near their edges, and where its own levels pointed to a narrower gap. So a place that symmetry doesn't fix is usually taken from those bands, and is only rough.", "The change that spin–orbit coupling makes to the gap is from HSE06 made self-consistent with it.", "In our tests on 16 gaps under 4 eV, HSE06 with the coupling was 0.2 eV narrower than measured on average, and it can be 1 eV narrower in an ionic crystal.", "Coordinates of k are in the reciprocal axes of the conventional cell."], "structure": {"cell": {"a": 4.153, "c": 24.18}, "sites": [["Cs", "3a", 0, 0, 0], ["Bi", "3b", 0, 0, 0.5], ["S", "6c", 0, 0, 0.2307]], "relaxed_in": "r²SCAN+rVV10", "starting_structure": "a calculated one from the Alexandria database"}, "values": {"band_gap_eV": 1.96, "gap_type": "indirect", "valence_top_at": "near k = (0.24, 0.24, 1.5)", "conduction_bottom_at": "zone-boundary point k = (0, 0, 1.5)", "least_direct_gap_eV": 2.37, "least_direct_gap_at": "zone-boundary point k = (0, 0, 1.5)", "band_gap_with_spin_orbit_eV": 1.41, "least_direct_gap_with_spin_orbit_eV": 1.81}, "measured": ["Measured on CsBiS2 (β, CsSbS2 type, P21/c): band gap 1.43 eV.", "Measured on CsBiS2 (γ): band gap 1.1 eV."], "ground_state": {"method": "r²SCAN+rVV10", "program": "dft", "energy_above_hull_meV_per_atom": 0, "band_gap_eV": 1.6, "band_gap_with_spin_orbit_eV": 1.09, "magnetic_order": "none"}, "notes_on_the_results": {"notes": ["The remaining notes are on the crystal's structure and ground state.", "An estimate puts this formula's other structure higher. It rests on a stored DFT result in the DFT code's r²SCAN, shifted by a fit to the scale of the DFT code's r²SCAN+rVV10. Only the shift depends on a structure that a learned potential relaxed."]}, "run_times": {"this_property": ["HSE06 single point with band energies, 2 runs (4 atoms): 12 s (32 k-points, bands at 1 k-point) and 14 s (100 k-points, bands at 4 k-points) on 16 vCPUs (Intel Xeon).", "HSE06+SOC single point with band energies (4 atoms, 32 k-points, bands at 1 k-point): 23 s on 16 vCPUs (Intel Xeon).", "Together these used 13 vCPU-minutes."]}}